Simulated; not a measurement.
{"formula": "Zr4RhCu3", "space_group": "R-3m", "property": "plasma frequency and Fermi velocity", "method": {"name": "r²SCAN", "program": "The DFT code and BoltzTraP2 26.3.1", "known_error": "In our tests on 28 metals, its plasma frequencies missed the measured ones by 13% in the median and were mostly too high, most of all in the magnets Fe and FeSn, at 1.7 and 2.6 times the measured."}, "notes": ["BoltzTraP2 interpolated the bands from 1030 irreducible k-points. The sums over the Fermi surface are at 300 K, without spin–orbit coupling. The plasma frequency is Drude's, unscreened. All electrons are taken to have one mean free path λ, which isn't calculated. Correlations that make electrons heavier are left out."], "structure": {"cell": {"a": 4.608, "c": 22.686}, "sites": [["Zr", "6c", 0, 0, 0.1241], ["Zr", "6c", 0, 0, 0.3744], ["Rh", "3a", 0, 0, 0], ["Cu", "3b", 0, 0, 0.5], ["Cu", "6c", 0, 0, 0.2447]], "relaxed_in": "r²SCAN", "starting_structure": "a calculated one from the Alexandria database"}, "values": {"plasma_frequency_eV": 3.38, "rms_fermi_velocity_1e5_m_per_s": 3.0, "resistivity_times_mean_free_path_1e-16_ohm_m2": 14.9, "lowest_plasma_frequency_eV": 3.04, "highest_plasma_frequency_eV": 3.53, "resistivity_times_mean_free_path_along_best_axis_1e-16_ohm_m2": 14.6, "resistivity_times_mean_free_path_along_worst_axis_1e-16_ohm_m2": 15.5}, "ground_state": {"method": "r²SCAN", "program": "dft", "energy_above_hull_meV_per_atom": 54, "magnetic_order": "none"}, "notes_on_the_results": {"notes": ["The plasma frequency is 3.53 eV in the ab plane and 3.04 along c, with a root mean square of 3.38. On their own k-mesh, these sums have 0.84 states per eV and atom at the Fermi level.", "The resistivity times λ is 14.6 × 10⁻¹⁶ Ω m² in the ab plane and 15.5 along c, with a harmonic mean of 14.9."]}, "run_times": {"this_property": ["r²SCAN single point with band energies, 2 runs (8 atoms, 392 k-points): 15 s (bands at 58 k-points) and 22 s (bands at 144 k-points) on 4 vCPUs (AMD EPYC).", "r²SCAN single point with band energies, 6 runs (8 atoms, 392 k-points): from 11 s (bands at 515 k-points) to 18 s (bands at 320 k-points) on 16 vCPUs (AMD EPYC), summing to 86 s.", "BoltzTraP2, band interpolation and Boltzmann transport, 4 runs (8 atoms): from 3 s (6 bands, 58 irreducible k-points) to 9 s (7 bands, 1,030 irreducible k-points) on 4 vCPUs (AMD EPYC), summing to 20 s.", "Together these used 27 vCPU-minutes."]}}